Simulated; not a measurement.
{"formula": "NaCa2TcH6", "space_group": "Fm-3m", "property": "relaxed structure and formation energy", "method": {"name": "r²SCAN", "program": "dft", "known_error": "On compounds other than oxides and halides in our tests, it missed measured formation enthalpies by 0.06 eV per atom and volumes by 1.6% on average. Its competing phases and elements may have used any of our builds. Put on one zero, their energies agreed within 0.13 meV per atom in nine of ten, but about one magnetic run in fifty ended in another state."}, "notes": ["A learned potential took the relaxation's first steps, and DFT finished it. No distortion of lower symmetry was looked for, except any that an order of spins or orbitals brings, so the crystal may be unstable against one.", "The hull is built from a list of measured and predicted phases of these elements, in the same method. Most of those were relaxed by a learned potential and then loosely by DFT, which in a few left the potential's cell as it was.", "In our tests the cohesive energies of 22 transition metals missed by 0.4 eV per atom on average, and a compound carries its elements' errors in proportion.", "The density takes Tc's mass number as 98.", "The formation energy leaves out zero-point energy, which matters with so much hydrogen.", "The formation energy is relative to bcc Na, fcc Ca, hcp Tc and H₂ molecules.", "Our list of phases has no other structure of this formula, so none was compared.", "Technetium has no stable isotope, so this crystal is radioactive.", "The gap in r²SCAN is typically 20 to 30% too narrow, by our tests."], "values": {"formation_energy_eV_per_atom": -0.525, "energy_above_hull_meV_per_atom": 0, "cohesive_energy_eV_per_atom": 3.08, "band_gap_eV": 2.17, "gap_is_direct": false, "least_direct_gap_eV": 2.18, "density_g_per_cm3": 3.2, "volume_Å3_per_atom": 10.76, "magnetic_order": "none", "dimensions_of_bonding": 3, "is_polar": false, "nearest_neighbours_Å": {"Tc–H": 1.75, "Na–H": 2.02, "Ca–H": 2.67}, "neighbours": {"Na": "6 H at 2.02 Å [NaH₆ octahedron]", "Ca": "12 H at 2.67 Å [CaH₁₂ cuboctahedron]", "Tc": "6 H at 1.75 Å [TcH₆ octahedron]", "H": "1 Tc at 1.75 Å, 1 Na at 2.02 Å and 4 Ca at 2.67 Å"}, "shortest_distances_of_other_pairs_Å": {"Na–Ca": 3.27, "Ca–Tc": 3.27, "Na–Tc": 3.78, "Ca–Ca": 3.78}, "lowest_mixture_of_other_formulas": [{"formula": "Ca3TcH7", "space_group": "P6_3/mmc", "share_of_atoms": 0.733, "formation_energy_eV_per_atom": -0.606, "structure_is_by_analogy": true}, {"formula": "NaH", "space_group": "Fm-3m", "share_of_atoms": 0.16, "formation_energy_eV_per_atom": -0.288, "structure_is_from": "the Materials Project"}, {"formula": "Na3TcH8", "space_group": "I-42m", "share_of_atoms": 0.08, "formation_energy_eV_per_atom": -0.283, "structure_is_from": "Alexandria"}, {"formula": "Tc", "share_of_atoms": 0.027}], "energy_above_that_mixture_meV_per_atom": -12}, "structure": {"cell": {"a": 7.551}, "sites": [["Na", "4a", 0, 0, 0], ["Ca", "8c", 0.25, 0.25, 0.25], ["Tc", "4b", 0.5, 0.5, 0.5], ["H", "24e", 0.268, 0, 0]], "relaxed_in": "r²SCAN", "before_relaxation": {"source": "a calculated one from the Open Quantum Materials Database", "space_group": "Fm-3m", "cell": {"a": 7.519}, "sites": [["Na", "4a", 0, 0, 0], ["Ca", "8c", 0.25, 0.25, 0.25], ["Tc", "4b", 0.5, 0.5, 0.5], ["H", "24e", 0.2669, 0, 0]]}}, "notes_on_the_results": {"notes": ["Through its 6 H, Na shares faces with 8 Ca, and corners with 6 Tc. Through its 12 H, Ca shares faces with 4 Na, 6 Ca and 4 Tc, and corners with 12 Ca. Through its 6 H, Tc shares faces with 8 Ca, and corners with 6 Na.", "The relaxed crystal is itself among the listed phases, one from OQMD.", "No moments survive from a start with parallel spins.", "The band gap is indirect, from W to X. The least direct gap lies at X."]}, "run_times": {"relaxation_and_ground_state": ["The learned potential PET-MAD, first guess at the structure, which DFT may not use (10 atoms): 17 s on 4 vCPUs (AMD EPYC).", "r²SCAN single point, 2 runs (10 atoms): 5 s (7×7×7 k-mesh) and 10 s (5×5×5 k-mesh, spin-polarised) on 4 vCPUs.", "r²SCAN relaxation (10 atoms, 5×5×5 k-mesh, 4 steps): 6 s on 4 vCPUs (Intel Xeon).", "r²SCAN single point with band energies, 2 runs (10 atoms, 5×5×5 k-mesh): 5 s (bands at 6 k-points) and 12 s (bands at 31 k-points) on 4 vCPUs.", "Together these used 3.7 vCPU-minutes."]}}